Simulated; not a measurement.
{"formula": "LaBiO3", "space_group": "Pnma", "property": "orbital make-up of the electronic states", "method": {"name": "r²SCAN, with Löwdin's projections of the states", "program": "our DFT code", "known_error": "In our tests on 61 crystals, our DFT code and VASP agreed within 0.05 eV on a centre and 1 point on a share nine times in ten, but another choice of orbitals often changes a share by 10 to 60% of itself, and typically moves a centre by 0.1 eV, or by 0.3 for an early metal's d and 0.7 for a metal's p."}, "notes": ["Our DFT code projects the states on free atoms' orbitals, made orthogonal by Löwdin's method, and our own script averages over energy, so counts and shares are approximate.", "A shell's centre is the mean energy of the middle 80% of its filled states, over all its element's atoms, and its marks are the means around their 10% and 90% points. Its count includes its share of the bonds, so a formally empty shell has one too.", "What a shell has below the lowest energy that is counted, as in the 2s bands of N, O and F, is left out, so its count can be short.", "Energies are from the valence-band top, and states are counted down to −12 eV, or −17 for Bi 6s. A shell may have gaps between its marks, so its centre is a mean and needn't be a level. Weight in a distant band can pull a mark far out, and the centre too.", "The shares of the highest filled and the lowest empty state are means over any states that are degenerate with them. Those within 0.3 eV can differ, since a flatter band nearby can outweigh that state.", "The rest of the states lies in shells that aren't named, such as most elements' outer s, or in no orbital, as between the atoms. Most metals' empty p shells aren't projected on, so their neighbours' counts and shares take in part of that weight.", "The d shell of La is wide enough to take in part of the neighbours' states, so its weight in the filled states can be too high.", "The f shell of La is empty in the free atom, so its count is mixed in from other states, and its weight in the filled states depends much on the projection.", "r²SCAN puts the empty f levels of La too low, so their share of the lowest empty states can be too high.", "These states are calculated without spin–orbit coupling, which would split Bi 6p.", "The remaining notes are on the crystal's structure and ground state.", "With spin–orbit coupling a gap in r²SCAN is usually too narrow, so it needn't be nearer the real one than the gap without."], "structure": {"cell": {"a": 6.55, "b": 8.756, "c": 6}, "sites": [["La", "4a", 0, 0, 0], ["Bi", "4c", 0.0225, 0.25, 0.4868], ["O", "4c", 0.4345, 0.25, 0.6736], ["O", "8d", 0.1728, 0.5764, 0.6508]], "relaxed_in": "r²SCAN", "starting_structure": "a calculated one from the Alexandria database"}, "values": {"filled_shells": {"La 5d": {"electrons_per_atom": 1.1, "centre_eV": -3.04, "lower_mark_eV": -5.5, "upper_mark_eV": -1.5}, "La 4f": {"electrons_per_atom": 0.2, "centre_eV": -1.98, "lower_mark_eV": -3.6, "upper_mark_eV": -1.1}, "Bi 6s": {"electrons_per_atom": 1.7, "centre_eV": -8.38, "lower_mark_eV": -9.7, "upper_mark_eV": -0.9}, "Bi 6p": {"electrons_per_atom": 1.4, "centre_eV": -3.47, "lower_mark_eV": -4.3, "upper_mark_eV": -1.6}, "O 2p": {"electrons_per_atom": 4.9, "centre_eV": -2.33, "lower_mark_eV": -4.0, "upper_mark_eV": -1.2}}, "shares_within_0.3_eV_of_the_valence_band_top_percent": {"O 2p": 72, "Bi 6s": 16, "Bi 6p": 6, "La 5d": 1, "La 4f": 1, "the rest": 4}, "shares_within_0.3_eV_of_the_conduction_band_bottom_percent": {"Bi 6p": 42, "La 5d": 22, "O 2p": 13, "La 4f": 7, "Bi 6s": 1, "the rest": 15}, "shares_of_the_highest_filled_state_percent": {"O 2p": 75, "Bi 6s": 15, "Bi 6p": 5, "La 4f": 2, "the rest": 4}, "shares_of_the_lowest_empty_state_percent": {"Bi 6p": 50, "La 5d": 13, "O 2p": 13, "La 4f": 1, "the rest": 23}}, "ground_state": {"method": "r²SCAN", "program": "our DFT code", "energy_above_hull_meV_per_atom": 79, "magnetic_order": "none"}, "notes_on_the_results": {"notes": ["The remaining notes are on the crystal's structure and ground state.", "Without spin–orbit coupling, a wide gap in r²SCAN of an oxide of Bi is typically within about 10% of the measured edge of absorption."]}, "run_times": {"this_property": ["Our DFT code, r²SCAN single point with density of states (20 atoms, 48 k-points, 567-point k-mesh for the density of states): 29 s on 16 vCPUs (AMD EPYC)."]}}